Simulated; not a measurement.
{"formula": "HfPd2Au", "space_group": "P4/mmm", "property": "Bader charges", "method": {"name": "r²SCAN, with Bader's analysis of the density", "program": "our DFT code", "known_error": "In our tests on over 100 crystals, our DFT code's and VASP's mean charges of an element differed by 0.01 e in the median, and by about 0.3 e at most, in perchlorates, where our DFT code's match a calculation with all the electrons."}, "notes": ["A Bader charge is not an oxidation state: in a salt it's usually smaller, and in an alloy it also counts how the atoms share the space.", "Our own script averages the atoms' charges, and gives any maximum of the density on a bond between two like atoms of a non-metal or metalloid to those atoms.", "Electrons between the atoms, as in an electride, count as an atom's unless the density has a maximum there.", "The values leave out spin–orbit coupling."], "structure": {"cell": {"a": 3.446, "c": 5.709}, "sites": [["Hf", "1a", 0, 0, 0], ["Pd", "2h", 0.5, 0.5, 0.2471], ["Au", "1b", 0, 0, 0.5]], "relaxed_in": "r²SCAN", "starting_structure": "a calculated one from the Alexandria database"}, "values": {"mean_charges_e": {"Hf": 1.84, "Pd": -0.68, "Au": -0.48}, "mean_basin_volumes_Å3": {"Hf": 12.7, "Pd": 17.9, "Au": 19.2}}, "ground_state": {"method": "r²SCAN", "program": "our DFT code", "energy_above_hull_meV_per_atom": 88, "magnetic_order": "none"}, "run_times": {"this_property": ["Our DFT code, r²SCAN single point with Bader charges (4 atoms, 3,072 k-points): 40 s on 4 vCPUs (Intel Xeon)."]}}